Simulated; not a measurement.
{"material": "amorphous Zn₇₀Sn₃₀ oxide", "family": "amorphous oxide semiconductors", "design": {"base": "Zn", "second": "Sn", "second_percent": 30, "third": null, "third_percent": 0, "fourth": null, "fourth_percent": 0}, "nominal_atomic_percent": {"O": 56.52, "Sn": 13.04, "Zn": 30.43}, "method": "One cell of this glass, which learned potentials quenched from the melt and DFT then relaxed. One cell's values scatter about the glass's. Springs kept the hot anions from pairing. So fast a quench leaves more disorder than a real glass has, and the composition may really crystallise or unmix. VASP then calculated the cells in r²SCAN+rVV10 at one k-point, without spin. A cell counts as relaxed if no force is over 0.15 eV/Å. A learned potential proposes how the ions follow a strain or a field, and directions in which it slides are pinned. That can leave one cell's modulus a fifth too high. The moduli are Voigt's averages, an upper bound. Neighbours are counted within 1.32 times the cation's usual distance to its three nearest anions, and their means are over the cations. The mean bond length averages each kind of bond's median. The formation energy is from the elements' crystals and molecules, whose runs had their own cutoff and k-meshes, with no correction. The electrons' responses are plain r²SCAN's. ε∞ is from our DFT code, by perturbation theory on a 3×3×3 mesh, with the cells as VASP had relaxed them. The ions' part of κ is VASP's, with Born charges from a finite field at one k-point. The spectrum is VASP's, of independent electrons on a 3×3×3 mesh, with the empty bands raised by HSE06's shift. Tauc's line is fitted where α is 30,000 to 200,000 per cm, and no gap is given where it ends well below the cells' lowest transitions. The index is at 633 nm, from our DFT code's ε∞, with that spectrum's dispersion.", "check_against_measurements": {"summary": "Against measurements on dense films and bulk glasses of oxides and oxynitrides, this method's mean error, and its root-mean-square error in a change, were: density 1% low and 5% (45 cases); Young's modulus 18% low and 21% (29 cases); index 1% high and 3% (34 cases); dielectric constant κ 3% low and 37% (76 cases); Tauc gap 13% low and 23% (31 cases, and 1 with no value). Over amorphous materials of all sorts, they were 1% high and 2% for 50 bond lengths, and 1% high and 13% for 53 coordination numbers. No formation energy or thermal conductivity was compared. Those cases had ε∞ from VASP's finite field at one k-point, so the index and κ with our DFT code's ε∞ haven't been compared with measurements.", "properties": {"density": {"bar": "met", "least_change_taken_as_resolved": "12%"}, "Young's modulus": {"bar": "missed, with an error in a change of 21% (23% among films), against a bar of 11% and 64% for predicting no change", "least_change_taken_as_resolved": "26%"}, "refractive index": {"bar": "missed, with an error in a change of 4.1% among films, against a bar of 3.5% and 19% for predicting no change", "least_change_taken_as_resolved": "7%"}, "dielectric constant κ": {"bar": "missed, with an error in a change of 37% (45% among films), against a bar of 15% and 90% for predicting no change", "least_change_taken_as_resolved": "57%"}, "mean bond length": {"bar": "missed, with an error in a change of 2.7% among films, against a bar of 2% and 22% for predicting no change", "least_change_taken_as_resolved": "4%"}, "mean coordination number": {"bar": "missed, with an error in a change of 13% (15% among films), against a bar of 10% and 69% for predicting no change", "least_change_taken_as_resolved": "17%"}}}, "atoms_in_the_cell": {"O": 57, "Sn": 13, "Zn": 31}, "density_g_per_cm3": 6.106, "youngs_modulus_gpa": 115.613, "mean_coordination": 4.864, "mean_bond_length_angstrom": 2.025, "formation_energy_ev_per_atom": -1.655, "static_dielectric_constant": 15.411, "refractive_index": 2.129, "bulk_modulus_gpa": 113.687, "shear_modulus_gpa": 43.447, "electronic_dielectric_constant": 4.291, "hse06_gap_between_levels_at_gamma_ev": 2.439, "failures": [], "structure_from_the_learned_potential": {"cubic_cell_side_angstrom": 10.684, "positions_angstrom": {"O": [[5.982, 1.619, 3.766], [1.838, 8.153, 1.26], [7.24, 9.468, 8.704], [10.612, 2.791, 10.291], [8.502, 2.353, 2.414], [4.26, 10.423, 8.666], [8.675, 4.796, 10.211], [0.359, 5.551, 8.248], [7.698, 10.204, 2.83], [5.689, 1.487, 0.821], [3.172, 4.837, 5.806], [3.703, 2.728, 9.893], [6.694, 7.005, 2.486], [3.894, 7.163, 2.979], [10.307, 8.739, 6.516], [4.642, 8.141, 0.111], [7.146, 0.553, 6.118], [0.278, 3.571, 3.852], [6.809, 6.581, 10.042], [2.556, 1.959, 4.597], [1.317, 5.957, 0.086], [9.507, 5.056, 1.783], [8.728, 3.736, 7.691], [2.913, 10.671, 0.898], [4.663, 9.973, 5.774], [10.464, 9.774, 1.276], [0.702, 2.715, 6.847], [8.129, 6.811, 7.709], [2.22, 8.362, 8.754], [1.439, 5.862, 3.261], [5.422, 4.177, 4.226], [5.771, 6.868, 5.315], [1.098, 0.439, 9.543], [10.221, 8.312, 9.205], [8.48, 2.678, 5.002], [5.063, 7.822, 7.805], [3.046, 7.549, 5.963], [8.16, 5.236, 4.172], [3.659, 2.684, 2.243], [8.591, 1.11, 0.042], [6.716, 4.191, 1.711], [10.276, 0.235, 4.814], [5.965, 4.15, 9.845], [5.995, 4.686, 7.259], [9.632, 7.588, 3.594], [4.169, 2.314, 6.836], [0.6, 1.432, 2.266], [1.825, 9.464, 4.039], [3.765, 5.493, 8.52], [7.562, 8.864, 5.272], [6.476, 1.888, 8.272], [9.578, 0.438, 7.92], [8.857, 7.646, 0.72], [4.91, 9.773, 3.084], [10.667, 5.871, 5.577], [4.087, 5.286, 0.928], [1.938, 10.362, 6.939]], "Sn": [[3.494, 9.093, 7.264], [2.537, 6.33, 1.691], [10.119, 5.486, 3.625], [7.79, 5.951, 1.108], [7.507, 5.093, 8.601], [4.939, 3.393, 0.823], [6.389, 10.381, 4.418], [7.183, 3.48, 3.655], [10.577, 0.896, 0.439], [9.902, 1.886, 3.809], [4.909, 3.297, 8.376], [0.451, 9.717, 8.148], [4.532, 6.063, 6.658]], "Zn": [[5.329, 0.686, 7.121], [3.096, 0.923, 9.834], [10.049, 6.967, 7.312], [2.903, 8.989, 10.526], [4.863, 6.242, 10.02], [5.572, 9.103, 9.453], [8.818, 3.211, 0.666], [1.886, 2.86, 2.945], [7.73, 2.367, 6.756], [7.314, 0.889, 1.57], [7.64, 7.127, 4.35], [0.128, 7.82, 0.326], [1.635, 0.413, 5.188], [6.81, 8.107, 6.895], [2.443, 3.076, 6.28], [10.668, 4.77, 10.04], [0.119, 8.719, 4.625], [4.361, 2.575, 4.363], [1.571, 9.936, 2.203], [5.25, 5.947, 3.617], [1.891, 6.099, 5.186], [8.886, 10.254, 6.167], [8.279, 8.05, 9.51], [4.344, 0.714, 2.028], [10.373, 4.323, 6.745], [7.816, 0.611, 9.002], [3.617, 8.678, 4.285], [10.596, 2.11, 8.418], [8.937, 8.886, 2.251], [5.301, 8.249, 1.915], [2.02, 6.301, 8.882]]}}, "structure_relaxed_by_dft": {"cubic_cell_side_angstrom": 10.682, "positions_angstrom": {"O": [[5.979, 1.619, 3.772], [1.841, 8.149, 1.272], [7.239, 9.464, 8.7], [10.616, 2.788, 10.288], [8.497, 2.36, 2.411], [4.26, 10.42, 8.665], [8.673, 4.787, 10.204], [0.358, 5.546, 8.246], [7.715, 10.218, 2.843], [5.682, 1.494, 0.817], [3.174, 4.83, 5.798], [3.693, 2.738, 9.882], [6.696, 7.0, 2.485], [3.894, 7.148, 2.986], [10.305, 8.745, 6.517], [4.633, 8.143, 0.116], [7.135, 0.552, 6.12], [0.275, 3.57, 3.845], [6.809, 6.583, 10.033], [2.552, 1.956, 4.591], [1.325, 5.952, 0.086], [9.511, 5.058, 1.774], [8.739, 3.716, 7.7], [2.905, 0.0, 0.902], [4.662, 9.958, 5.773], [10.462, 9.769, 1.276], [0.686, 2.706, 6.836], [8.129, 6.801, 7.695], [2.225, 8.352, 8.755], [1.448, 5.844, 3.264], [5.437, 4.177, 4.27], [5.767, 6.881, 5.303], [1.108, 0.422, 9.544], [10.225, 8.305, 9.205], [8.482, 2.683, 5.004], [5.061, 7.81, 7.808], [3.039, 7.54, 5.973], [8.165, 5.231, 4.159], [3.666, 2.705, 2.248], [8.594, 1.102, 0.045], [6.697, 4.2, 1.72], [10.272, 0.232, 4.821], [5.969, 4.149, 9.838], [6.002, 4.689, 7.246], [9.644, 7.582, 3.585], [4.167, 2.317, 6.82], [0.6, 1.429, 2.264], [1.83, 9.459, 4.048], [3.77, 5.472, 8.507], [7.568, 8.862, 5.268], [6.467, 1.906, 8.273], [9.569, 0.437, 7.929], [8.858, 7.639, 0.719], [4.913, 9.772, 3.081], [10.664, 5.876, 5.574], [4.085, 5.293, 0.912], [1.939, 10.356, 6.943]], "Sn": [[3.491, 9.087, 7.266], [2.539, 6.324, 1.694], [10.124, 5.487, 3.619], [7.787, 5.947, 1.102], [7.511, 5.085, 8.591], [4.932, 3.4, 0.813], [6.385, 10.376, 4.417], [7.181, 3.474, 3.652], [10.587, 0.89, 0.434], [9.9, 1.882, 3.806], [4.893, 3.316, 8.365], [0.449, 9.717, 8.15], [4.536, 6.062, 6.643]], "Zn": [[5.331, 0.684, 7.126], [3.089, 0.931, 9.826], [10.049, 6.965, 7.3], [2.889, 8.997, 10.53], [4.864, 6.251, 10.004], [5.566, 9.095, 9.452], [8.823, 3.198, 0.655], [1.889, 2.864, 2.939], [7.721, 2.364, 6.748], [7.303, 0.889, 1.569], [7.647, 7.124, 4.352], [0.133, 7.806, 0.329], [1.638, 0.413, 5.198], [6.812, 8.109, 6.896], [2.426, 3.075, 6.277], [10.67, 4.769, 10.045], [0.113, 8.73, 4.624], [4.362, 2.581, 4.402], [1.569, 9.937, 2.213], [5.262, 5.93, 3.602], [1.892, 6.105, 5.187], [8.879, 10.25, 6.176], [8.282, 8.049, 9.507], [4.338, 0.724, 2.039], [10.368, 4.329, 6.735], [7.8, 0.622, 9.003], [3.62, 8.669, 4.284], [10.536, 2.138, 8.407], [8.936, 8.885, 2.249], [5.295, 8.239, 1.919], [2.024, 6.294, 8.875]]}}, "run_times": ["r²SCAN response to a field in our DFT code, 4 runs (99 to 101 atoms): 29 to 32 s each on one H100."]}